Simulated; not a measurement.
{"formula": "ZrTiCuGa", "space_group": "F-43m", "property": "relaxed structure and formation energy", "method": {"name": "r²SCAN", "program": "dft", "known_error": "On alloys and other crystals with few anions or none in our tests, it missed measured formation enthalpies by 0.05 eV per atom and volumes by 1.5% on average. Its competing phases and elements may have used any of our builds. Put on one zero, their energies agreed within 0.13 meV per atom in nine of ten, but about one magnetic run in fifty ended in another state."}, "notes": ["A learned potential took the relaxation's first steps, and DFT finished it. No distortion of lower symmetry was looked for, except any that an order of spins or orbitals brings, so the crystal may be unstable against one.", "The hull is built from a list of measured and predicted phases of these elements, in the same method. Most of those were relaxed by a learned potential and then loosely by DFT, which in a few left the potential's cell as it was.", "In our tests the cohesive energies of 22 transition metals missed by 0.4 eV per atom on average, and a compound carries its elements' errors in proportion.", "The states at the Fermi level are averaged over about 0.1 eV.", "Our list of phases has no other structure of this formula, so none was compared."], "caution": "Some of these results are doubtful; see the notes after them.", "values": {"formation_energy_eV_per_atom": -0.333, "energy_above_hull_meV_per_atom": 104, "cohesive_energy_eV_per_atom": 4.61, "band_gap_eV": 0.0, "states_at_fermi_level_per_eV_per_atom": 0.37, "unenhanced_sommerfeld_coefficient_mJ_per_K2_per_mol_of_atoms": 0.88, "density_g_per_cm3": 6.81, "volume_Å3_per_atom": 16.61, "magnetic_order": "antiferromagnetic", "kind_of_order_is_decided_in_this_method": true, "net_moment_μB_per_formula_unit": 0.0, "dimensions_of_bonding": 3, "is_polar": false, "nearest_neighbours_Å": {"Ti–Cu": 2.78, "Zr–Cu": 2.78, "Zr–Ga": 2.78}, "neighbours": {"Zr": "4 Ga at 2.78 Å, 4 Cu at 2.78 Å and 6 Ti at 3.21 Å", "Ti": "4 Cu at 2.78 Å, 4 Ga at 2.78 Å and 6 Zr at 3.21 Å", "Cu": "4 Zr at 2.78 Å, 4 Ti at 2.78 Å and 6 Ga at 3.21 Å", "Ga": "4 Zr at 2.78 Å, 4 Ti at 2.78 Å and 6 Cu at 3.21 Å"}, "lowest_mixture_of_other_formulas": [{"formula": "Zr3Ti2Ga3", "space_group": "P6_3/mcm", "share_of_atoms": 0.506, "formation_energy_eV_per_atom": -0.591, "structure_is_from": "the Materials Project"}, {"formula": "Zr14Cu51", "space_group": "P-6", "share_of_atoms": 0.279, "formation_energy_eV_per_atom": -0.176, "structure_is_from": "the Materials Project"}, {"formula": "Ti5Ga3", "space_group": "I4/mcm", "share_of_atoms": 0.16, "formation_energy_eV_per_atom": -0.507, "structure_is_from": "the Materials Project"}, {"formula": "Ti3Cu4", "space_group": "I4/mmm", "share_of_atoms": 0.054, "formation_energy_eV_per_atom": -0.14, "structure_is_from": "the Materials Project"}], "energy_above_that_mixture_meV_per_atom": 104}, "structure": {"cell": {"a": 6.429}, "sites": [["Zr", "4a", 0, 0, 0], ["Ti", "4b", 0.5, 0.5, 0.5], ["Cu", "4c", 0.25, 0.25, 0.25], ["Ga", "4d", 0.75, 0.75, 0.75]], "relaxed_in": "r²SCAN", "before_relaxation": {"source": "a calculated one from the Alexandria database", "space_group": "F-43m", "cell": {"a": 6.455}, "sites": [["Zr", "4a", 0, 0, 0], ["Ti", "4b", 0.5, 0.5, 0.5], ["Cu", "4c", 0.25, 0.25, 0.25], ["Ga", "4d", 0.75, 0.75, 0.75]]}}, "notes_on_the_results": {"notes": ["The formation energy is relative to ω-Zr (lower in r²SCAN than its usual form), ω-Ti (lower in r²SCAN than its usual form), fcc Cu and α-Ga.", "Only some starts reach its moments, and DFT often gives such a metal moments that the real one lacks, so this one's may not be real.", "In its magnetic order, a distortion strains the crystal by up to 1.0%, which is averaged out in the structure that is given."]}, "run_times": {"relaxation_and_ground_state": ["The learned potential PET-MAD, first guess at the structure, which DFT may not use (4 atoms): 15 s on 4 vCPUs (AMD EPYC).", "r²SCAN single point, 9 runs: from 6 s (4 atoms, 5×5×5 k-mesh, spin-polarised) to 35 s (16 atoms, 128 k-points, spin-polarised, light settings) on 4 vCPUs, summing to 2.4 min.", "r²SCAN single point, 3 runs (spin-polarised): from 30 s (8 atoms, 1,728 k-points) to 59 s (16 atoms, 864 k-points) on 16 vCPUs (Intel Xeon), summing to 2.0 min.", "r²SCAN relaxation, 6 runs (4 atoms): from 6 s (8×8×8 k-mesh, 2 steps) to 27 s (3,456 k-points, 2 steps) on 4 vCPUs, summing to 72 s.", "r²SCAN relaxation, 2 runs (spin-polarised): 16 s (8 atoms, 256 k-points, 5 steps) and 34 s (16 atoms, 147 k-points, 4 steps) on 16 vCPUs (Intel Xeon).", "r²SCAN single point with band energies (16 atoms, 864 k-points, bands at 90 k-points, spin-polarised): 1.7 min on 16 vCPUs (Intel Xeon).", "Together these used 88 vCPU-minutes."]}}